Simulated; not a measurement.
{"formula": "LuBiO3", "space_group": "R-3", "property": "elastic stiffness", "method": {"name": "r²SCAN, from the stresses under strains of about 1% with the atoms relaxed, at 0 K", "program": "dft", "known_error": "In our tests of r²SCAN on semiconductors and insulators without moments, the bulk modulus was typically 6% from the measured one (167 crystals), and the shear modulus 4%, mostly too high (57)."}, "notes": ["The constants are the independent ones, in Voigt's notation, with x along a and y in the plane of a and b.", "The first three moduli are a polycrystal's, as Hill's means of Reuss's and Voigt's bounds, and they give the sound speeds and the Debye temperature. The hydrostatic bulk modulus is a single crystal's, in the limit of zero pressure. The minimum conductivity is Cahill's estimate of what vibrations alone would carry in the same solid fully disordered, at high temperature, and isn't the crystal's.", "An elastically stable crystal can still have unstable vibrations.", "The values leave out spin–orbit coupling.", "The remaining notes are on the crystal's structure and ground state.", "With spin–orbit coupling a gap in r²SCAN is usually too narrow, so it needn't be nearer the real one than the gap without."], "caution": "The crystal's structure or ground state is in some doubt; see the notes after the results.", "values": {"bulk_modulus_GPa": 94.6, "shear_modulus_GPa": 45.6, "young_modulus_GPa": 118, "poisson_ratio": 0.29, "elastically_stable": true, "elastic_constants_GPa": {"C11": 199, "C12": 107, "C13": 53.2, "C33": 102, "C44": 48.8, "C14": -13.2, "C15": -1.0}, "density_g_per_cm3": 9.64, "hydrostatic_bulk_modulus_GPa": 86.1, "bulk_modulus_bounds_GPa": [86.1, 103], "shear_modulus_bounds_GPa": [43.2, 47.9], "universal_anisotropy_index": 0.74, "bulk_over_shear_modulus": 2.08, "young_moduli_along_x_y_z_GPa": [127, 127, 83.8], "linear_compressibilities_along_x_y_z_per_TPa": [1.91, 1.91, 7.79], "longitudinal_sound_speed_km_per_s": 4.01, "transverse_sound_speed_km_per_s": 2.17, "mean_sound_speed_km_per_s": 2.43, "debye_temperature_K": 294, "minimum_lattice_thermal_conductivity_W_per_m_K": 0.77}, "structure": {"cell": {"a": 5.924, "c": 14.685}, "sites": [["Lu", "6c", 0, 0, 0.1412], ["Bi", "6c", 0, 0, 0.359], ["O", "18f", 0.0459, 0.2942, 0.7478]], "relaxed_in": "r²SCAN", "starting_structure": "a calculated one from the Materials Project"}, "ground_state": {"method": "r²SCAN", "program": "dft", "energy_above_hull_meV_per_atom": 69, "magnetic_order": "none"}, "notes_on_the_results": {"notes": ["The remaining notes are on the crystal's structure and ground state.", "Another structure of this formula, one built by analogy in space group C2/c, lies 38 meV per atom below the crystal.", "Without spin–orbit coupling, a wide gap in r²SCAN of an oxide of Bi is typically within about 10% of the measured edge of absorption."]}, "run_times": {"this_property": ["r²SCAN relaxation in a fixed cell for the elastic constants, 4 runs (10 atoms, 5×5×5 k-mesh): from 15 s to 19 s (both of those: 5 steps) on 16 vCPUs (AMD EPYC), summing to 64 s.", "r²SCAN relaxation in a fixed cell for the elastic constants (10 atoms, 5×5×5 k-mesh, 3 steps): 14 s on 4 vCPUs (AMD EPYC).", "Together these used 18 vCPU-minutes."]}}